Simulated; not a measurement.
{"material": "amorphous SiO₂/largely crystalline HfO₂ with an oxide layer of 75% Ba and 25% B", "family": "dipole layers between amorphous silica and largely crystalline hafnia", "design": {"dopant": "B", "codopant": "Ba", "share": 75}, "added_cations_1e14_per_cm2": {"B": 1.81, "Ba": 5.44}, "method": "Learned potentials made this structure. NEP89 quenched the two films, and PET-MAD relaxed them, and then, with every mass set to 25 u, melted the middle of the stack at 5000 K, held it at 3200 K for 4.5 ps, cooled it to 1400 K in 9 ps and then to 100 K, and relaxed it. r²SCAN at 500 eV (PAW, Γ point, dipole correction) then relaxed it for up to 12 steps, towards 0.12 eV/Å. Atoms tagged 0 stayed where the potentials put them, and those tagged 2 moved as one body. The undoped stacks' and crystalline oxides' values were calculated beforehand in the DFT code, with the same PAW files. A threshold shift is the vacuum step of a blank, which is the same stack with a layer of HfO₂, less this stack's.", "check_against_measurements": "This method missed its check: for six elements, differences between mean shifts were 0.32 V off, where 0.25 was allowed and predicting no change gives 0.44. That supports a large change's direction, and not its size. The other quantities are unchecked. No measured shift was compared for B. No measured shift was compared for Ba.", "limits": "There is no silicon channel, gate metal or fixed charge, and the layer was put at the interface by hand. The potentials have no explicit long-range electrostatics. PET-MAD's energies favour large dipoles more than r²SCAN's do, so it probably exaggerates differences between layers. The slab's free faces can set its gap. The melt's height is fixed by an assumed volume for each oxide, which the added thickness mostly repeats.", "note": "This is one small glass. Its step scatters from glass to glass by 0.6 to 1.2 V, depending on the layer, so only the mean of many is a prediction. A state's shares are as the DFT code divides it among the atoms, and another division would give other shares.", "zero_of_the_shifts": "The blank only adds HfO₂ to HfO₂, which should shift nothing, yet its vacuum step lies 0.26 ± 0.05 V from that of the stack with no layer, for an unknown cause. So the zero of these shifts is unsure by about that much, and those from the blank were mostly more negative than the measured ones.", "threshold_shift_of_all_cells_V": {"mean": -1.201, "standard_error": 0.093, "cells": 127, "mean_from_the_stack_with_no_layer": -0.94}, "r2SCAN": {"vacuum_step_hafnia_less_silica_eV": -0.492, "slab_gap_eV": 3.991, "highest_filled_state_shares": {"Si": 0.0, "O": 0.93, "Hf": 0.01, "Ba": 0.04, "B": 0.01}, "lowest_empty_state_shares": {"Si": 0.27, "O": 0.63, "Hf": 0.01, "Ba": 0.09, "B": 0.0}, "threshold_shift_V": -0.912, "largest_force_left_eV_per_angstrom": 0.119, "dopants": {"B": {"effective_coordination_number": 2.9, "oxygen_bond_angstrom": 1.379, "share_of_its_oxygens_on_Si": 0.17, "share_of_its_oxygens_on_Hf": 0.33}, "Ba": {"effective_coordination_number": 5.08, "oxygen_bond_angstrom": 2.7, "share_of_its_oxygens_on_Si": 0.33, "share_of_its_oxygens_on_Hf": 0.52}}, "Si_O_Si_bridges": 46, "oxygens_on_one_Si": 4, "O_O_bonds": 0}, "structure_from_the_learned_potentials": {"cell_angstrom": [10.5, 10.5, 29.0], "elements": "Si O Si O O Si Si O Si O O O O Si O Si O O O O Si O Si O O Si Si Si O O O O Si O O Si O O O Si O O O Si O Si O O O O O O O Si Si O O O O O O O Si Si Si O Si O O Si O O O Hf O O O Hf Hf O Hf O O O O O O O O O O Hf O O O Hf O O O Hf O O O O O Hf O O O Hf O Hf O Hf Hf O Hf O O O O O Hf Hf O Hf Hf O O O Hf O Hf Hf O O Hf O O O Hf O Hf Hf O O Ba B Ba Ba O B O O Ba Ba O O O O Ba", "tags": "00001100011011111111101000011110101011010100110101001100111000000000110012211121221212212221111111212211222122122122121112221111221221122122211111111111111111111", "positions_angstrom": [[4.75, 7.036, 8.414], [2.42, 5.132, 5.668], [0.911, 1.338, 5.933], [9.968, 1.146, 5.164], [8.585, 1.361, 11.892], [7.161, 5.498, 9.1], [4.015, 5.354, 6.046], [6.361, 6.863, 8.624], [9.177, 10.267, 5.597], [10.165, 8.312, 9.438], [6.192, 0.309, 11.462], [8.077, 5.046, 7.767], [1.878, 4.786, 12.434], [4.776, 0.749, 10.828], [6.01, 4.444, 9.754], [9.732, 8.866, 10.91], [3.294, 4.372, 9.787], [9.771, 7.461, 11.751], [4.583, 0.706, 9.214], [2.113, 8.701, 9.418], [1.858, 4.702, 9.136], [4.184, 5.686, 7.655], [3.193, 8.454, 10.585], [8.884, 2.545, 7.879], [4.571, 6.675, 5.258], [6.017, 2.934, 6.021], [1.333, 4.062, 6.262], [7.964, 0.554, 10.582], [0.581, 2.388, 12.065], [7.184, 7.779, 14.771], [3.763, 9.894, 11.236], [9.097, 10.41, 7.237], [0.614, 3.98, 11.716], [2.568, 8.235, 5.277], [4.572, 2.419, 11.112], [8.727, 3.839, 6.906], [0.059, 10.041, 11.751], [7.094, 1.303, 9.424], [7.56, 3.459, 5.816], [8.883, 6.095, 11.804], [10.188, 4.301, 6.268], [7.808, 6.356, 13.002], [1.618, 2.688, 5.427], [0.97, 7.788, 8.63], [1.472, 6.263, 8.861], [10.136, 1.031, 12.418], [4.386, 8.223, 7.354], [10.106, 0.989, 14.001], [6.209, 0.022, 7.273], [9.466, 0.735, 9.658], [0.701, 8.116, 7.095], [10.209, 9.089, 5.076], [0.712, 4.142, 10.123], [3.181, 5.859, 12.486], [6.171, 10.5, 5.643], [0.667, 1.459, 7.533], [8.135, 5.833, 10.372], [4.488, 5.062, 11.852], [4.393, 7.593, 9.887], [5.818, 1.536, 5.181], [7.659, 10.104, 5.067], [1.819, 3.884, 7.783], [4.148, 8.184, 5.731], [5.887, 1.155, 8.382], [1.2, 8.951, 5.791], [4.926, 4.071, 5.628], [9.696, 1.158, 8.123], [5.078, 9.391, 5.142], [9.773, 4.772, 12.214], [4.651, 4.014, 10.595], [1.77, 10.483, 5.803], [5.759, 2.565, 7.592], [3.847, 6.264, 18.629], [4.275, 2.454, 23.509], [0.275, 9.458, 21.92], [6.696, 4.15, 20.322], [6.284, 9.912, 18.062], [5.472, 9.549, 19.809], [6.941, 7.704, 22.406], [3.757, 9.119, 18.903], [4.278, 5.953, 23.508], [3.132, 0.705, 23.931], [9.428, 4.414, 19.383], [5.574, 7.703, 23.878], [9.454, 7.652, 19.893], [0.277, 5.956, 21.92], [5.525, 9.457, 21.922], [8.113, 4.257, 16.115], [0.322, 4.204, 23.875], [8.051, 2.454, 22.117], [8.053, 5.955, 22.115], [2.571, 4.342, 18.39], [9.28, 2.292, 18.042], [9.49, 7.074, 14.646], [6.616, 2.422, 18.154], [5.538, 5.797, 19.716], [2.839, 4.235, 16.473], [1.409, 0.7, 20.277], [8.381, 4.205, 23.928], [0.011, 6.03, 19.871], [5.522, 2.456, 21.922], [3.133, 7.706, 23.93], [3.906, 0.938, 17.086], [1.528, 7.667, 20.25], [0.272, 2.454, 21.918], [9.527, 2.454, 23.505], [3.131, 4.205, 23.933], [1.312, 9.516, 18.21], [5.573, 4.204, 23.878], [9.53, 9.454, 23.509], [4.217, 0.888, 19.911], [9.526, 5.954, 23.506], [0.325, 0.706, 23.877], [7.935, 3.989, 17.975], [1.69, 4.205, 22.404], [2.803, 9.456, 22.118], [2.695, 0.533, 18.656], [5.526, 5.954, 21.921], [2.265, 9.833, 15.122], [4.254, 3.911, 19.406], [1.686, 2.398, 18.341], [8.384, 0.707, 23.933], [4.277, 9.455, 23.507], [6.94, 0.705, 22.407], [6.216, 7.684, 20.196], [10.365, 9.462, 19.735], [5.548, 0.152, 16.21], [9.185, 9.607, 18.087], [2.8, 2.456, 22.12], [2.804, 5.954, 22.118], [5.53, 2.436, 19.839], [5.573, 0.706, 23.88], [1.69, 0.704, 22.403], [2.429, 7.719, 18.404], [1.18, 5.997, 18.13], [8.052, 9.455, 22.124], [1.692, 7.705, 22.404], [6.778, 0.686, 20.251], [8.383, 7.702, 23.932], [0.324, 7.706, 23.876], [6.939, 4.205, 22.404], [1.389, 4.237, 20.239], [8.012, 0.664, 18.333], [0.07, 2.447, 19.677], [8.177, 9.409, 10.85], [4.548, 9.013, 15.428], [5.239, 6.319, 16.026], [3.127, 8.94, 15.596], [2.831, 1.921, 14.938], [1.149, 5.846, 15.274], [5.317, 1.359, 14.692], [8.217, 7.074, 14.247], [2.81, 7.328, 11.734], [6.625, 5.591, 18.116], [5.878, 8.502, 12.764], [7.698, 2.427, 14.447], [3.504, 6.217, 13.984], [9.407, 0.755, 20.014], [2.698, 7.811, 16.35], [7.589, 0.589, 16.233], [9.96, 9.519, 15.67]]}, "structure_after_r2SCAN": {"cell_angstrom": [10.5, 10.5, 29.0], "elements": "Si O Si O O Si Si O Si O O O O Si O Si O O O O Si O Si O O Si Si Si O O O O Si O O Si O O O Si O O O Si O Si O O O O O O O Si Si O O O O O O O Si Si Si O Si O O Si O O O Hf O O O Hf Hf O Hf O O O O O O O O O O Hf O O O Hf O O O Hf O O O O O Hf O O O Hf O Hf O Hf Hf O Hf O O O O O Hf Hf O Hf Hf O O O Hf O Hf Hf O O Hf O O O Hf O Hf Hf O O Ba B Ba Ba O B O O Ba Ba O O O O Ba", "tags": "00001100011011111111101000011110101011010100110101001100111000000000110012211121221212212221111111212211222122122122121112221111221221122122211111111111111111111", "positions_angstrom": [[4.75, 7.036, 8.414], [2.42, 5.132, 5.668], [0.911, 1.338, 5.933], [9.968, 1.146, 5.164], [8.54, 1.341, 11.902], [7.149, 5.492, 9.092], [4.015, 5.354, 6.046], [6.361, 6.863, 8.624], [9.177, 10.267, 5.597], [10.176, 8.292, 9.465], [6.154, 0.33, 11.494], [8.077, 5.046, 7.767], [1.83, 4.776, 12.366], [4.755, 0.756, 10.818], [5.986, 4.457, 9.755], [9.676, 8.842, 10.917], [3.273, 4.393, 9.783], [9.658, 7.457, 11.79], [4.58, 0.702, 9.201], [2.117, 8.698, 9.394], [1.831, 4.689, 9.144], [4.184, 5.686, 7.655], [3.185, 8.442, 10.571], [8.884, 2.545, 7.879], [4.571, 6.675, 5.258], [6.017, 2.934, 6.021], [1.333, 4.062, 6.262], [7.952, 0.544, 10.571], [0.518, 2.367, 12.147], [6.888, 7.454, 14.758], [3.715, 9.908, 11.207], [9.097, 10.41, 7.237], [0.564, 3.947, 11.697], [2.568, 8.235, 5.277], [4.543, 2.424, 11.088], [8.727, 3.839, 6.906], [0.004, 10.023, 11.757], [7.08, 1.307, 9.433], [7.56, 3.459, 5.816], [8.801, 6.063, 11.787], [10.188, 4.301, 6.268], [7.637, 6.207, 12.896], [1.618, 2.688, 5.427], [0.97, 7.788, 8.63], [1.433, 6.248, 8.867], [10.063, 0.989, 12.459], [4.386, 8.223, 7.354], [10.008, 0.868, 14.043], [6.209, 0.022, 7.273], [9.462, 0.762, 9.658], [0.701, 8.116, 7.095], [10.209, 9.089, 5.076], [0.69, 4.06, 10.1], [3.137, 5.838, 12.487], [6.171, 10.5, 5.643], [0.667, 1.459, 7.533], [8.176, 5.796, 10.31], [4.445, 5.041, 11.869], [4.356, 7.562, 9.874], [5.818, 1.536, 5.181], [7.659, 10.104, 5.067], [1.819, 3.884, 7.783], [4.148, 8.184, 5.731], [5.887, 1.155, 8.382], [1.2, 8.951, 5.791], [4.926, 4.071, 5.628], [9.696, 1.158, 8.123], [5.078, 9.391, 5.142], [9.747, 4.768, 12.189], [4.626, 4.025, 10.594], [1.77, 10.483, 5.803], [5.759, 2.565, 7.592], [3.174, 5.59, 18.643], [3.589, 1.764, 23.467], [-0.411, 8.768, 21.879], [6.017, 3.414, 20.256], [5.7, 9.22, 18.033], [4.824, 8.866, 19.772], [6.255, 7.014, 22.364], [3.127, 8.478, 18.834], [3.592, 5.263, 23.466], [2.446, 0.015, 23.889], [8.744, 3.774, 19.336], [4.888, 7.013, 23.836], [8.789, 6.974, 19.851], [-0.409, 5.266, 21.878], [4.839, 8.767, 21.88], [7.358, 3.626, 16.12], [-0.364, 3.514, 23.833], [7.365, 1.764, 22.075], [7.367, 5.265, 22.073], [1.893, 3.689, 18.315], [8.602, 1.642, 18.064], [9.188, 6.745, 14.669], [5.882, 1.669, 18.058], [4.845, 5.093, 19.704], [2.112, 3.599, 16.396], [0.756, 0.034, 20.235], [7.695, 3.515, 23.886], [-0.646, 5.36, 19.814], [4.836, 1.766, 21.88], [2.447, 7.016, 23.888], [3.296, 0.582, 17.19], [0.857, 7.027, 20.202], [-0.414, 1.764, 21.876], [8.841, 1.764, 23.463], [2.445, 3.515, 23.891], [0.675, 8.863, 18.16], [4.887, 3.514, 23.836], [8.844, 8.764, 23.467], [3.541, 0.176, 19.951], [8.84, 5.264, 23.464], [-0.361, 0.016, 23.836], [7.222, 3.289, 17.979], [1.004, 3.515, 22.363], [2.117, 8.766, 22.076], [2.046, -0.114, 18.648], [4.84, 5.264, 21.879], [1.788, 9.325, 15.233], [3.569, 3.217, 19.34], [0.991, 1.737, 18.306], [7.698, 0.017, 23.891], [3.591, 8.765, 23.465], [6.254, 0.015, 22.365], [5.522, 6.993, 20.156], [9.741, 8.761, 19.703], [5.0, -0.139, 16.4], [8.567, 8.938, 18.047], [2.114, 1.766, 22.078], [2.118, 5.264, 22.076], [4.814, 1.736, 19.796], [4.887, 0.016, 23.838], [1.004, 0.014, 22.361], [1.8, 7.06, 18.371], [0.542, 5.362, 18.072], [7.366, 8.765, 22.083], [1.006, 7.015, 22.362], [6.117, 0.014, 20.213], [7.697, 7.012, 23.89], [-0.362, 7.016, 23.835], [6.253, 3.515, 22.362], [0.713, 3.565, 20.183], [7.417, -0.022, 18.382], [-0.58, 1.792, 19.659], [8.15, 9.414, 10.779], [4.073, 8.629, 15.698], [5.085, 6.089, 16.077], [2.662, 8.448, 15.726], [2.167, 1.39, 14.948], [0.856, 5.451, 15.092], [4.814, 0.62, 14.578], [7.931, 6.8, 14.187], [2.811, 7.345, 11.757], [5.995, 4.941, 18.152], [5.31, 8.8, 13.273], [7.215, 1.87, 14.387], [3.373, 6.14, 14.011], [8.768, 0.06, 20.01], [2.231, 7.264, 16.369], [7.058, 0.068, 16.233], [9.53, 9.132, 15.7]]}, "run_times": ["melt and quench of 2 cells with the learned potential PET-MAD, 64 runs (161 atoms): 2,412 to 5,776 s each on 4 vCPUs (AMD EPYC, Intel Xeon).", "r²SCAN relaxation, 127 runs (161 atoms): 145 to 1,361 s each on 16 vCPUs (AMD EPYC, Intel Xeon).", "HSE06 single point, 4 runs (161 atoms): 415 to 1,049 s each on 16 vCPUs (AMD EPYC, Intel Xeon)."]}